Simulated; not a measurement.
{"formula": "Sc4AgInAl2", "space_group": "R-3m", "property": "plasma frequency and Fermi velocity", "method": {"name": "r²SCAN", "program": "The DFT code and BoltzTraP2 26.3.1", "known_error": "In our tests on 28 metals, its plasma frequencies missed the measured ones by 13% in the median and were mostly too high, most of all in the magnets Fe and FeSn, at 1.7 and 2.6 times the measured."}, "notes": ["BoltzTraP2 interpolated the bands from 2480 irreducible k-points. The sums over the Fermi surface are at 300 K, without spin–orbit coupling. The plasma frequency is Drude's, unscreened. All electrons are taken to have one mean free path λ, which isn't calculated. Correlations that make electrons heavier are left out."], "structure": {"cell": {"a": 4.862, "c": 23.897}, "sites": [["Sc", "6c", 0, 0, 0.1223], ["Sc", "6c", 0, 0, 0.3727], ["Ag", "3a", 0, 0, 0], ["In", "3b", 0, 0, 0.5], ["Al", "6c", 0, 0, 0.2506]], "relaxed_in": "r²SCAN", "starting_structure": "a calculated one from the Alexandria database"}, "values": {"plasma_frequency_eV": 2.8, "rms_fermi_velocity_1e5_m_per_s": 2.85, "resistivity_times_mean_free_path_1e-16_ohm_m2": 20.4, "lowest_plasma_frequency_eV": 2.78, "highest_plasma_frequency_eV": 2.82, "resistivity_times_mean_free_path_along_best_axis_1e-16_ohm_m2": 20.2, "resistivity_times_mean_free_path_along_worst_axis_1e-16_ohm_m2": 20.4}, "ground_state": {"method": "r²SCAN", "program": "dft", "energy_above_hull_meV_per_atom": 37, "magnetic_order": "none"}, "notes_on_the_results": {"notes": ["The plasma frequency is 2.78 eV in the ab plane and 2.82 along c, with a root mean square of 2.80. On their own k-mesh, these sums have 0.75 states per eV and atom at the Fermi level.", "The resistivity times λ is 20.4 × 10⁻¹⁶ Ω m² in the ab plane and 20.2 along c, with a harmonic mean of 20.4."]}, "run_times": {"this_property": ["r²SCAN single point with band energies, 2 runs (8 atoms, 256 k-points): 8 s (bands at 58 k-points) and 9 s (bands at 144 k-points) on 4 vCPUs (AMD EPYC).", "r²SCAN single point with band energies, 8 runs (8 atoms, 256 k-points): from 7 s (bands at 396 k-points) to 17 s (bands at 1,240 k-points) on 16 vCPUs (AMD EPYC), summing to 95 s.", "BoltzTraP2, band interpolation and Boltzmann transport, 5 runs (8 atoms, 6 bands): from 3 s (58 irreducible k-points) to 33 s (2,480 irreducible k-points) on 4 vCPUs (Intel Xeon), summing to 51 s.", "Together these used 30 vCPU-minutes."]}}